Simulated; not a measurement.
{"formula": "LiOsF6", "space_group": "R-3", "property": "relaxed structure and formation energy", "method": {"name": "r²SCAN", "program": "dft", "known_error": "On oxides and halides in our tests, it missed measured formation enthalpies by 0.07 eV per atom and volumes by 1% on average. Its competing phases and elements may have used any of our builds. Put on one zero, their energies agreed within 0.13 meV per atom in nine of ten, but about one magnetic run in fifty ended in another state."}, "notes": ["A learned potential took the relaxation's first steps, and DFT finished it. No distortion of lower symmetry was looked for, except any that an order of spins or orbitals brings, so the crystal may be unstable against one.", "The values with spin–orbit coupling rest on a further run, with no atom moved and the spins started along c. All the others leave it out.", "The hull is built from a list of measured and predicted phases of these elements, in the same method. Most of those were relaxed by a learned potential and then loosely by DFT, which in a few left the potential's cell as it was.", "In our tests the cohesive energies of 22 transition metals missed by 0.4 eV per atom on average, and a compound carries its elements' errors in proportion.", "The formation energy is relative to bcc Li, hcp Os and F₂ molecules.", "Our list of phases has no other structure of this formula, so none was compared.", "Its gap is called direct or indirect in the zone of the magnetic cell, which is twice as large as the crystal's primitive cell and folds its bands.", "With spin–orbit coupling a gap in r²SCAN is usually too narrow, so it needn't be nearer the real one than the gap without.", "The magnetic orders were compared without spin–orbit coupling, which is strong on Os, and can change which is lowest.", "r²SCAN can choose the wrong magnetic order, or give one to a crystal that really has none."], "caution": "Some of these results are doubtful; see the notes after them.", "values": {"formation_energy_eV_per_atom": -2.367, "energy_above_hull_meV_per_atom": 0, "cohesive_energy_eV_per_atom": 4.24, "band_gap_eV": 2.06, "gap_is_direct": false, "least_direct_gap_eV": 2.13, "density_g_per_cm3": 5.16, "volume_Å3_per_atom": 12.51, "magnetic_order": "antiferromagnetic", "kind_of_order_is_decided_in_this_method": true, "net_moment_μB_per_formula_unit": 0.0, "formation_energy_with_spin_orbit_eV_per_atom": -2.369, "band_gap_with_spin_orbit_eV": 1.74, "dimensions_of_bonding": 3, "is_polar": false, "nearest_neighbours_Å": {"Os–F": 1.89, "Li–F": 2.01}, "neighbours": {"Li": "6 F at 2.01 Å [LiF₆ octahedron]", "Os": "6 F at 1.89 Å [OsF₆ octahedron]", "F": "1 Os at 1.89 Å and 1 Li at 2.01 Å"}, "shortest_distances_of_other_pairs_Å": {"Li–Os": 3.69}, "lowest_mixture_of_other_formulas": [{"formula": "OsF5", "space_group": "P2_1/c", "share_of_atoms": 0.75, "formation_energy_eV_per_atom": -1.936, "structure_is_from": "the Materials Project"}, {"formula": "LiF", "space_group": "Fm-3m", "share_of_atoms": 0.25, "formation_energy_eV_per_atom": -3.171, "structure_is_from": "the Materials Project"}], "energy_above_that_mixture_meV_per_atom": -122}, "structure": {"cell": {"a": 5.052, "c": 13.583}, "sites": [["Li", "3a", 0, 0, 0], ["Os", "3b", 0, 0, 0.5], ["F", "18f", 0.0117, 0.3822, 0.2471]], "relaxed_in": "r²SCAN", "before_relaxation": {"source": "a calculated one from the Materials Project", "space_group": "R-3", "cell": {"a": 5.029, "c": 13.515}, "sites": [["Li", "3a", 0, 0, 0], ["Os", "3b", 0, 0, 0.5], ["F", "18f", 0.0083, 0.378, 0.2478]]}}, "notes_on_the_results": {"notes": ["Through its 6 F, Li shares corners with 6 Os. Through its 6 F, Os shares corners with 6 Li.", "The relaxed crystal is itself among the listed phases, one from the Materials Project, and the Materials Project or the COD lists a sample in its space group.", "Without a U, the gap in r²SCAN of a compound with moments on an open d shell can be several times too narrow."]}, "run_times": {"relaxation_and_ground_state": ["r²SCAN single point, 7 runs: from 3 s (8 atoms, 98 k-points, light settings) to 14 s (8 atoms, 432 k-points, spin-polarised) on 4 vCPUs, summing to 48 s.", "r²SCAN single point, 3 runs (16 atoms, spin-polarised): from 5 s (54 k-points, light settings) to 15 s (216 k-points) on 16 vCPUs (AMD EPYC), summing to 27 s.", "r²SCAN relaxation (8 atoms, 98 k-points, spin-polarised, 7 steps): 12 s on 4 vCPUs (AMD EPYC).", "r²SCAN single point with band energies, 2 runs (16 atoms, 216 k-points, spin-polarised): 15 s (bands at 14 k-points) and 23 s (bands at 134 k-points) on 16 vCPUs (AMD EPYC).", "r²SCAN single point with band energies (16 atoms, 32 k-points, bands at 12 k-points, spin-polarised): 11 s on 4 vCPUs (AMD EPYC).", "r²SCAN+SOC single point with band energies, 2 runs (16 atoms, 32 k-points): 36 s (bands at 12 k-points) and 3.7 min (with a search for the band edges over many further k-points) on 16 vCPUs (AMD EPYC).", "Together these used 91 vCPU-minutes."]}}